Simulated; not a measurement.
{"formula": "Y3TaRu4", "space_group": "P4/mmm", "property": "orbital make-up of the electronic states", "method": {"name": "r²SCAN, with Löwdin's projections of the states", "program": "our DFT code", "known_error": "In our tests on 61 crystals, our DFT code and VASP agreed within 0.05 eV on a centre and 1 point on a share nine times in ten, but another choice of orbitals often changes a share by 10 to 60% of itself, and typically moves a centre by 0.1 eV, or by 0.3 for an early metal's d and 0.7 for a metal's p."}, "notes": ["Our DFT code projects the states on free atoms' orbitals, made orthogonal by Löwdin's method, and our own script averages over energy, so counts and shares are approximate.", "A shell's centre is the mean energy of the middle 80% of its filled states, over all its element's atoms, and its marks are the means around their 10% and 90% points. Its count includes its share of the bonds, so a formally empty shell has one too.", "Energies are from the Fermi level, and states are counted down to −12 eV, or −17 for Y 4d and Ta 5d. A shell may have gaps between its marks, so its centre is a mean and needn't be a level. Weight in a distant band can pull a mark far out, and the centre too.", "Densities of states are of both spins, and are converged to about 5%, except beside narrow peaks and in dips. Those at the Fermi level are averaged over about 0.1 eV, so beside a steep edge they take in its tail.", "The rest of the states lies in shells that aren't named, such as most elements' outer s, or in no orbital, as between the atoms. Most metals' empty p shells aren't projected on, so their neighbours' counts and shares take in part of that weight.", "The d shell of Y is wide enough to take in part of the neighbours' states, so its weight in the filled states and at the Fermi level can be too high.", "These states are calculated without spin–orbit coupling, which would split Ta 5d."], "structure": {"cell": {"a": 3.293, "c": 13.611}, "sites": [["Y", "1a", 0, 0, 0], ["Y", "2g", 0, 0, 0.2521], ["Ta", "1b", 0, 0, 0.5], ["Ru", "2h", 0.5, 0.5, 0.1289], ["Ru", "2h", 0.5, 0.5, 0.3929]], "relaxed_in": "r²SCAN", "starting_structure": "a calculated one from the Alexandria database"}, "values": {"filled_shells": {"Y 4d": {"electrons_per_atom": 2.1, "centre_eV": -1.99, "lower_mark_eV": -3.4, "upper_mark_eV": -0.6}, "Ta 5d": {"electrons_per_atom": 3.6, "centre_eV": -3.07, "lower_mark_eV": -4.4, "upper_mark_eV": -1.1}, "Ru 4d": {"electrons_per_atom": 7.4, "centre_eV": -1.95, "lower_mark_eV": -3.5, "upper_mark_eV": -0.7}}, "states_at_the_fermi_level_per_eV_per_atom": 0.35, "mean_states_per_eV_per_atom_in_ranges_from_the_fermi_level": {"−1.5 to 0 eV": 1.25, "−0.3 to 0 eV": 0.47, "0 to 0.3 eV": 0.32, "0 to 1.5 eV": 0.56}, "shares_at_the_fermi_level_percent": {"Ru 4d": 44, "Y 4d": 25, "Ta 5d": 6, "the rest": 24}, "states_at_the_fermi_level_per_eV_per_atom_of_its_element": {"Y 4d": 0.24, "Ta 5d": 0.17, "Ru 4d": 0.31}}, "ground_state": {"method": "r²SCAN", "program": "our DFT code", "energy_above_hull_meV_per_atom": 18, "magnetic_order": "none"}, "notes_on_the_results": {"notes": ["Within 1.5 eV of the Fermi level the density of states, per eV and atom and averaged over about 0.1 eV, is highest (1.93) at −1.40 eV. Within 1.5 eV of the Fermi level it is lowest (0.31) at +0.55 eV."]}, "run_times": {"this_property": ["Our DFT code, r²SCAN single point with density of states (8 atoms, 363 k-points, 2,000-point k-mesh for the density of states): 12 s on 16 vCPUs (AMD EPYC)."]}}